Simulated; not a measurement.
{"formula": "RbNaAl2Br8", "space_group": "R-3", "property": "electric field gradients and quadrupole couplings", "method": {"name": "r²SCAN+rVV10", "program": "dft", "known_error": "In our tests on 74 crystals, 83 quadrupole couplings of various elements lay typically 10% from the measured ones, and within 25% four times in five, though small ones can be far off."}, "notes": ["The gradients are for atoms at rest. Vzz is the tensor's principal value of largest size. A coupling is the size of eQVzz/h, for the isotope's tabulated quadrupole moment Q (Stone, IAEA, INDC(NDS)-0833, 2021). A site's number counts its element's sites in the structure's order.", "The remaining notes are on the crystal's structure and ground state.", "The gap of a halide in r²SCAN+rVV10 is typically 25 to 35% too narrow, by our tests."], "values": {"sites": {"Rb": {"Vzz_1e21_V_per_m2": -0.55, "asymmetry": 0.0, "isotope": "87Rb", "quadrupole_coupling_size_MHz": 1.77, "highest_NQR_line_MHz": 0.885}, "Na": {"Vzz_1e21_V_per_m2": -0.082, "asymmetry": 0.0, "isotope": "23Na", "quadrupole_coupling_size_MHz": 0.207, "highest_NQR_line_MHz": 0.104}, "Al": {"Vzz_1e21_V_per_m2": -0.16, "asymmetry": 0.0, "isotope": "27Al", "quadrupole_coupling_size_MHz": 0.566, "highest_NQR_line_MHz": 0.17}, "Br1": {"Vzz_1e21_V_per_m2": 26.1, "asymmetry": 0.0, "Vzz_axis": "along c (towards a neighbouring Al)", "isotope": "79Br", "quadrupole_coupling_size_MHz": 195, "highest_NQR_line_MHz": 97.5}, "Br2": {"Vzz_1e21_V_per_m2": 26.9, "asymmetry": 0.29, "Vzz_axis": "towards a neighbouring Al", "isotope": "79Br", "quadrupole_coupling_size_MHz": 201, "highest_NQR_line_MHz": 102}}}, "structure": {"cell": {"a": 6.745, "c": 28.759}, "sites": [["Rb", "3a", 0, 0, 0], ["Na", "3b", 0, 0, 0.5], ["Al", "6c", 0, 0, 0.2521], ["Br", "6c", 0, 0, 0.3322], ["Br", "18f", -0.0032, 0.3535, 0.4398]], "relaxed_in": "r²SCAN+rVV10", "starting_structure": "a calculated one from the Alexandria database"}, "ground_state": {"method": "r²SCAN+rVV10", "program": "dft", "energy_above_hull_meV_per_atom": 0, "magnetic_order": "none"}, "notes_on_the_results": {"notes": ["By Löwdin's projections, Br1's p orbital along the axis of Vzz holds 1.64 electrons, and the two across it 1.90 each on average; Br2's p orbital along the axis of Vzz holds 1.64 electrons, and the two across it 1.91 each on average. These counts move charge from anions to cations, so they compare only between sites with like neighbours, and to about 0.03 electron. In our tests such counts followed large changes of a gradient, but not always those of about 10%."]}, "run_times": {"this_property": ["r²SCAN+rVV10 single point with electric field gradients (12 atoms, 108 k-points): 32 s on 4 vCPUs (Intel Xeon).", "r²SCAN+rVV10 single point (12 atoms, 108 k-points): 36 s on 4 vCPUs (Intel Xeon).", "Together these used 4.5 vCPU-minutes."]}}